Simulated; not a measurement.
{"formula": "VPd12Au3", "space_group": "P4/mmm", "property": "relaxed structure and formation energy", "method": {"name": "r²SCAN", "program": "dft", "known_error": "On magnetic metals in our tests, it missed measured formation enthalpies by 0.08 eV per atom and volumes by 2% on average. Its competing phases and elements may have used any of our builds. Put on one zero, their energies agreed within 0.13 meV per atom in nine of ten, but about one magnetic run in fifty ended in another state."}, "notes": ["A learned potential took the relaxation's first steps, and DFT finished it. No distortion of lower symmetry was looked for, except any that an order of spins or orbitals brings, so the crystal may be unstable against one.", "The values with spin–orbit coupling rest on a further run, with no atom moved and the spins started along c. All the others leave it out.", "The hull is built from a list of measured and predicted phases of these elements, in the same method. Most of those were relaxed by a learned potential and then loosely by DFT, which in a few left the potential's cell as it was.", "In our tests the cohesive energies of 22 transition metals missed by 0.4 eV per atom on average, and a compound carries its elements' errors in proportion.", "The states at the Fermi level are averaged over about 0.1 eV.", "A label such as Pd1 counts that element's sites, in the structure's order.", "The formation energy is relative to bcc V, fcc Pd (ferromagnetic in r²SCAN, unlike the real metal; the moments lower that metal by about 10 meV per Pd atom) and fcc Au.", "Our list of phases has no other structure of this formula, so none was compared.", "r²SCAN can give a metal moments that are too large, or that the real one lacks, and can choose the wrong order."], "values": {"formation_energy_eV_per_atom": -0.127, "energy_above_hull_meV_per_atom": 12, "cohesive_energy_eV_per_atom": 4.14, "band_gap_eV": 0.0, "states_at_fermi_level_per_eV_per_atom": 1.16, "unenhanced_sommerfeld_coefficient_mJ_per_K2_per_mol_of_atoms": 2.73, "density_g_per_cm3": 13.04, "volume_Å3_per_atom": 15.27, "magnetic_order": "antiferromagnetic", "kind_of_order_is_decided_in_this_method": true, "net_moment_μB_per_formula_unit": 0.0, "formation_energy_with_spin_orbit_eV_per_atom": -0.131, "band_gap_with_spin_orbit_eV": 0.0, "states_at_fermi_level_with_spin_orbit_per_eV_per_atom": 1.22, "dimensions_of_bonding": 3, "is_polar": false, "nearest_neighbours_Å": {"Pd–Pd": 2.7, "V–Pd": 2.7, "Pd–Au": 2.78}, "neighbours": {"V": "12 Pd (8 at 2.70 and 4 at 2.78 Å) [cuboctahedron]", "Pd1": "8 Pd at 2.70 Å and 4 V at 2.78 Å [cuboctahedron]", "Pd2 and Pd3": "4 Au at 2.78 Å and 8 Pd at 2.80 to 2.83 Å [cuboctahedron]", "Pd4": "2 V at 2.70 Å, 8 Pd (2 at 2.70, 4 at 2.78 and 2 at 2.83 Å) and 2 Au at 2.84 Å [cuboctahedron]", "Pd5": "8 Pd (4 at 2.78, 2 at 2.80 and 2 at 2.82 Å) and 4 Au (2 at 2.80 and 2 at 2.81 Å) [cuboctahedron]", "Au1 and Au2": "12 Pd at 2.78 to 2.84 Å [cuboctahedron]"}, "shortest_distances_of_other_pairs_Å": {"V–Au": 3.89, "V–V": 3.93, "Au–Au": 3.93}, "lowest_mixture_of_other_formulas": [{"formula": "VPd8", "space_group": "I4/mmm", "share_of_atoms": 0.5, "formation_energy_eV_per_atom": -0.173, "structure_is_by_analogy": true}, {"formula": "PdAu", "space_group": "I4_1/amd", "share_of_atoms": 0.375, "formation_energy_eV_per_atom": -0.111, "structure_is_from": "our own calculations"}, {"formula": "VPd17", "space_group": "C2/m", "share_of_atoms": 0.125, "formation_energy_eV_per_atom": -0.088, "structure_is_from": "our own calculations"}], "energy_above_that_mixture_meV_per_atom": 12}, "structure": {"cell": {"a": 3.932, "c": 15.802}, "sites": [["V", "1a", 0, 0, 0], ["Pd", "1c", 0.5, 0.5, 0], ["Pd", "1d", 0.5, 0.5, 0.5], ["Pd", "2h", 0.5, 0.5, 0.2454], ["Pd", "4i", 0, 0.5, 0.1169], ["Pd", "4i", 0, 0.5, 0.3734], ["Au", "1b", 0, 0, 0.5], ["Au", "2g", 0, 0, 0.2463]], "relaxed_in": "r²SCAN", "before_relaxation": {"source": "a calculated one from the Alexandria database", "space_group": "P4/mmm", "cell": {"a": 3.973, "c": 15.888}, "sites": [["V", "1a", 0, 0, 0], ["Pd", "1c", 0.5, 0.5, 0], ["Pd", "1d", 0.5, 0.5, 0.5], ["Pd", "2h", 0.5, 0.5, 0.2447], ["Pd", "4i", 0, 0.5, 0.1153], ["Pd", "4i", 0, 0.5, 0.373], ["Au", "1b", 0, 0, 0.5], ["Au", "2g", 0, 0, 0.2456]]}}, "run_times": {"relaxation_and_ground_state": ["The learned potential PET-OMat, first guess at the structure, which DFT may not use (16 atoms): 10 s on 4 vCPUs (AMD EPYC).", "r²SCAN single point (16 atoms, 32 k-points, spin-polarised): 7.5 min on 4 vCPUs (Intel Xeon).", "r²SCAN relaxation (16 atoms, 196 k-points, spin-polarised, 4 steps): 70 s on 16 vCPUs (Intel Xeon).", "r²SCAN single point, 2 runs (16 atoms, light settings): 25 s (243 k-points) and 57 s (196 k-points, spin-polarised) on 4 vCPUs (Intel Xeon).", "r²SCAN single point, 10 runs (spin-polarised): from 20 s (16 atoms, 256 k-points, light settings) to 2.5 min (32 atoms, 128 k-points, light settings) on 16 vCPUs (Intel Xeon), summing to 12 min.", "r²SCAN single point with band energies (32 atoms, 324 k-points, bands at 69 k-points, spin-polarised): 3.0 min on 16 vCPUs (Intel Xeon).", "r²SCAN single point with density of states (32 atoms, 36 k-points, 288-point k-mesh for the density of states, spin-polarised): 95 s on 16 vCPUs (Intel Xeon).", "r²SCAN+SOC single point with density of states (32 atoms, 36 k-points, 288-point k-mesh for the density of states): 4.0 min on 16 vCPUs (Intel Xeon).", "Together these used 6.3 vCPU-hours."]}}